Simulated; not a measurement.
{"formula": "Hf4Te5S", "space_group": "C2/m", "property": "plasma frequency and Fermi velocity", "method": {"name": "r²SCAN+rVV10", "program": "The DFT code and BoltzTraP2 26.3.1", "known_error": "In our tests on 28 metals, its plasma frequencies missed the measured ones by 13% in the median and were mostly too high, most of all in the magnets Fe and FeSn, at 1.7 and 2.6 times the measured."}, "notes": ["BoltzTraP2 interpolated the bands from 1968 irreducible k-points. The sums over the Fermi surface are at 300 K, without spin–orbit coupling. The plasma frequency is Drude's, unscreened. All electrons are taken to have one mean free path λ, which isn't calculated. Correlations that make electrons heavier are left out."], "values": {"plasma_frequency_eV": 2.65, "rms_fermi_velocity_1e5_m_per_s": 5.19, "resistivity_times_mean_free_path_1e-16_ohm_m2": 38.3, "lowest_plasma_frequency_eV": 0.77, "highest_plasma_frequency_eV": 4.18, "resistivity_times_mean_free_path_along_best_axis_1e-16_ohm_m2": 16.1, "resistivity_times_mean_free_path_along_worst_axis_1e-16_ohm_m2": 311}, "structure": {"cell": {"a": 17.277, "b": 3.855, "c": 7.876, "beta": 102.56}, "sites": [["Hf", "4i", 0.1466, 0, 0.571], ["Hf", "4i", 0.499, 0, 0.7113], ["Te", "2a", 0, 0, 0], ["Te", "4i", 0.3282, 0, 0.6825], ["Te", "4i", 0.3342, 0, 0.1582], ["S", "2c", 0, 0, 0.5]], "relaxed_in": "r²SCAN+rVV10", "starting_structure": "a calculated one from the Alexandria database"}, "ground_state": {"method": "r²SCAN+rVV10", "program": "dft", "energy_above_hull_meV_per_atom": 71, "magnetic_order": "none"}, "notes_on_the_results": {"notes": ["The plasma frequency is 4.18 eV along b, 1.75 along a and 0.77 normal to the ab plane, with a root mean square of 2.65. On their own k-mesh, these sums have 0.26 states per eV and atom at the Fermi level.", "The resistivity times λ is 16.1 × 10⁻¹⁶ Ω m² along b, 77.0 at 2° from a and 311 at 2° from the normal to the ab plane, with a harmonic mean of 38.3."]}, "run_times": {"this_property": ["r²SCAN+rVV10 single point with band energies, 8 runs (10 atoms, 200 k-points): from 11 s (bands at 82 k-points) to 67 s (bands at 984 k-points) on 16 vCPUs, summing to 4.5 min.", "BoltzTraP2, band interpolation and Boltzmann transport, 4 runs (10 atoms, 6 bands): from 5 s (82 irreducible k-points) to 14 s (1,968 irreducible k-points) on 4 vCPUs (Intel Xeon), summing to 29 s.", "Together these used 75 vCPU-minutes."]}}